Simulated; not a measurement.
{"formula": "Ca3Co2O6", "space_group": "C2/c", "property": "altermagnetism and spin splitting", "method": {"name": "r²SCAN+U (U = 2.3 eV on Co)", "program": "dft", "known_error": "Its classing of a given order agreed with a second analysis for all 137 antiferromagnets in our tests, so it is as sure as the calculated order and structure."}, "notes": ["These values belong to the calculated collinear order, which may well not be the real one, and another order would have others.", "The remaining notes are on the crystal's structure and ground state.", "In our tests on oxides, the gap in r²SCAN with a U missed measured ones by 0.5 eV on average, and was about as often too wide as too narrow.", "r²SCAN+U can choose the wrong magnetic order, or give one to a crystal that really has none.", "With a U, an order of the d orbitals can distort a crystal far more than it really does."], "structure": {"cell": {"a": 8.659, "b": 9.025, "c": 6.297, "beta": 93.5}, "sites": [["Ca", "4e", 0, 0.1214, 0.25], ["Ca", "8f", 0.1809, 0.4363, 0.3822], ["Co", "4c", 0.25, 0.25, 0], ["Co", "4e", 0, 0.7567, 0.25], ["O", "8f", 0.0617, 0.3507, 0.0436], ["O", "8f", 0.1235, 0.085, 0.9117], ["O", "8f", 0.219, 0.3132, 0.7107]], "relaxed_in": "r²SCAN+U (U = 2.3 eV on Co)", "starting_structure": "a calculated one from the Materials Project"}, "values": {"is_altermagnet": false, "largest_spin_moment_within_a_sphere_μB": 2.94}, "measured": ["Measured on Ca3Co2O6 (rhombohedral, R-3c): ordered moment 5.1 μB (single crystal, for Co, single-crystal magnetization).", "Measured on Ca3Co2O6 (trigonal, R-3c): ordered moment 5.25 μB (single crystal, for Co, magnetometry)."], "ground_state": {"method": "r²SCAN+U", "program": "dft", "energy_above_hull_meV_per_atom": 30, "magnetic_order": "antiferromagnetic", "kind_of_order_is_decided_in_this_method": false}, "notes_on_the_results": {"notes": ["In the calculated order, spins are parallel out to 5.20 Å, and opposed in all of the Co2–Co2 pairs at 5.40 Å and in none at 5.51 Å. An element's sites are numbered as they come in the structure. The real crystal's pattern can be another.", "It isn't an altermagnet, since a translation takes one spin's atoms to the other's, which makes the two spins' bands the same at every k-point. None of the orders that were searched is one.", "The remaining notes are on the crystal's structure and ground state.", "The crystal's relaxation began in space group R-3c with 22 atoms in the primitive cell, and didn't keep that symmetry."]}}